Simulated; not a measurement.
{"formula": "Hf5CN4", "space_group": "R-3m", "property": "surface energy and work function", "of": {"face": "(0 0 0 1)", "terminations": ["N, with Hf at 1.28 Å, N at 2.56 Å and Hf at 3.87 Å beneath it as cut", "Hf, with C at 1.29 Å beneath it as cut"]}, "method": {"name": "r²SCAN on a slab", "program": "dft", "known_error": "In our r²SCAN tests, work functions were 0.2 eV too low on average and up to 0.7 (37 faces of 16 crystals), and five elements' mean surface energies within 21% of measurement; compounds' are untested."}, "notes": ["The surface stress is rough: in our test on one face of a metal, it went from 0.8 to 1.9 N/m with the mesh and the thickness.", "The cut breaks 33.4 Hf–Hf (3.25 Å) and 33.4 Hf–N (2.32 Å) bonds per nm², for the two new faces together.", "The slab's two sides differ, so its energy and stress are their means, and any pair of numbers is in the order of the terminations.", "The slab is bare and stoichiometric. A learned potential (PET-OMat) chose its cut and starting positions, from which r²SCAN relaxed it, with its middle held. A reconstruction may have been missed, and no other thickness was tried.", "The values leave out spin–orbit coupling.", "The remaining notes are on the crystal's structure and ground state.", "Another structure of this formula, one from Alexandria in space group I4/m, lies 16 meV per atom below the crystal."], "values": {"mean_surface_energy_J_per_m2": 2.6, "work_function_eV": [6.14, 4.6], "mean_tensile_surface_stress_averaged_over_directions_N_per_m": -2.0, "outer_atoms_move_out_from_slab_middle_A": [{"N": -0.27}, {"Hf": -0.01}]}, "structure": {"cell": {"a": 3.221, "c": 39.337}, "sites": [["Hf", "3a", 0, 0, 0], ["Hf", "6c", 0, 0, 0.1995], ["Hf", "6c", 0, 0, 0.3992], ["C", "3b", 0, 0, 0.5], ["N", "6c", 0, 0, 0.0984], ["N", "6c", 0, 0, 0.2999]], "relaxed_in": "r²SCAN", "starting_structure": "a calculated one, made by putting other elements into a structure from the Materials Project or the Crystallography Open Database and relaxing it with the learned potential PET-OMat", "slab": {"atoms": 10, "thickness_A": 13.1, "surface_cell": {"a": 3.22, "b": 3.22, "gamma": 120.0}}}, "ground_state": {"method": "r²SCAN", "program": "dft", "energy_above_hull_meV_per_atom": 28, "magnetic_order": "none"}, "notes_on_the_results": {"notes": ["Another cut of this face gives 2.81 J/m²."]}, "run_times": {"this_property": ["The learned potential PET-OMat, first guess at the structure, which DFT may not use (10 atoms): 9 s on 4 vCPUs (AMD EPYC).", "The learned potential PET-OMat, screening and relaxations of candidate slabs, 3 runs (at most 112 atoms): from 36 s (1 face) to 2.2 min (14 faces) on 16 vCPUs (AMD EPYC), summing to 4.6 min.", "r²SCAN relaxation in a fixed cell, 5 runs (cell with vacuum): from 11 s (10 atoms, 144 k-points, 5 steps) to 3.2 min (80 atoms, 24 k-points, 7 steps) on 16 vCPUs (AMD EPYC), summing to 7.5 min.", "r²SCAN single point, 9 runs: from 17 s (10 atoms, 1,445 k-points) to 2.5 min (80 atoms, 51 k-points, cell with vacuum) on 16 vCPUs (AMD EPYC), summing to 12 min.", "r²SCAN single point (10 atoms, 289 k-points, cell with vacuum): 25 s on 4 vCPUs (AMD EPYC).", "Together these used 6.5 vCPU-hours.", "These runs were for 5 cuts of its faces together."]}}